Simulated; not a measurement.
{"defect": "Ga in place of Si", "place": "1.7 Å into the amorphous Si₃N₄ from interface 1, the Ga face, (0001), of GaN under Si₃N₄", "stack": "Si₃N₄ on the polar faces of GaN", "series": ["Ga on the Si site of amorphous Si₃N₄ in a stack of Si₃N₄ on the polar faces of GaN, by its depth at interface 1, the Ga face, (0001), of GaN under Si₃N₄"], "model": "The clean cell has 292 atoms and is 11.5 × 11.5 Å in the plane. It repeats 12 Å of GaN and 11 Å of amorphous Si₃N₄, with no vacuum. In the plane the GaN has r²SCAN's lattice constant (a = 3.184 Å). The film is one small network of about 3.0 g/cm³, which stands in for the glass. 10% of its atoms are H, which its band edges and permittivity leave out. Interface 1 has 13 Ga–N bonds to the film. Interface 2 has seven N–Si bonds to the film, with three threefold N atoms left unbonded to it. Both faces' bonding was chosen by counting electrons, to fill every bond and to offset the crystal's polarisation. In r²SCAN the highest filled level, which lies mostly on N in the film, is 0.4 eV over the channel's valence edge. The cell has one twofold N atom, five fourfold N atoms and one fivefold Si atom. The cell is one of 48 networks that were annealed by switching bonds under a model of springs, with 21 H atoms on chosen sorts of site. The learned potential PET-MAD relaxed the lowest, and r²SCAN chose among eight for a low energy, a clean gap, a small field in the channel and a usual density. The cell was aged until 47 anneals and pushes with PET-MAD proposed nothing that r²SCAN put 0.01 eV lower. r²SCAN then relaxed its atoms and its period. A real interface has many local structures, and this is only one.", "method": "Plane-wave PAW DFT in our DFT code, with waves that fade out about a cutoff of 510 eV and end at 561, the one k-point (¼, ¼, ¼) and 0.01 eV of Gaussian smearing. The meta-GGA r²SCAN and the screened hybrid HSE06 each relaxed all the atoms, at a fixed lattice. The learned potential PET-MAD, which knows no charge, relaxed 96 starts near this site and proposed 17 forms. Rough neutral single points, and then the relaxed states' orbitals, suggested which charges could be stable with the Fermi level between about 0.0 and 4.8 eV on HSE06's scale below. No charge past ±4 was tried, nor past ±2 in a cell that differs from the clean one only by an O atom or an added H. r²SCAN relaxed the likeliest forms, and some that were built by rule, with the charge +1, 0 or −1. In each charge that it held, it also relaxed any new form among the lowest two that another learned potential found from those forms and 32 or more distortions. That search had two rounds, whose starts and forms are counted together, repeats included. The second had more and other distortions, and handed up to twice as many forms to r²SCAN. HSE06 relaxed the lowest of them and further starts, with the charge +1, 0 or −1. Each charge's lowest state was then solved again, in every functional, with a free spin and a search for lower electronic states. A charge counts only if it stays at the defect. Its periodic images are removed by this study's own solution of Komsa and Pasquarello's model, with a Gaussian charge and a fitted dipole between layers of calculated permittivity, lined up at the far atoms. As a check, HSE06 relaxed each state again in a cell of twice the area, without that search. A layer's band edges are calculated apart, in the same functional on a k-mesh, and lined up by the potential at its inner atoms. They are the bulk material's, and lack a thin layer's confinement, though a monolayer's are those of the lone sheet. A crystal's have r²SCAN's shift from spin–orbit coupling, which nothing else has, and a glass's lie in the tails of its bands. No energy has vibrations or temperature.", "known_errors": "Against 10 measured levels of dangling bonds at Si and SiC under SiO₂, HSE06 was 0.58 eV off on average (28% of the gap). That failed our check, as it did no better between like cases than predicting no change. On Si its +1/0 levels were on average 0.31 eV too low (28%), and its 0/−1 levels 0.13 eV too high (12%). On SiC those of a C adatom over a second-layer C, which may not be the measured centre, were 2.01 eV too high (62%). On the hollow site, which was tried afterwards, its +1/0 level was 0.43 eV too low (13%), and its 0/−1 level 0.92 eV too high (28%). Against 46 measured levels of main-group defects in bulk crystals, placed in the middle of such stacks' channels, HSE06 gave a value for 43, and was 0.13 eV off on average (7% of the gap). That missed our marks, but beat predicting no change between like cases. Against 24 measured levels of transition metals placed likewise, HSE06 was 0.18 eV off on average (13% of the gap). That passed our check. Against 9 measured levels in insulators, which are less surely assigned, HSE06 gave a value for 7, and was 0.54 eV off on average (8% of the insulator's calculated gap), mostly too low. That missed our marks, but beat predicting no change between like cases. Against 36 measured valence offsets at insulators, HSE06 was 0.73 eV off on average (36% of their size), mostly too low. That missed our marks, but beat predicting no change between like cases. HSE06's isotropic hyperfine couplings were a median of 22% from 9 measured ones. That missed our marks, but beat predicting no change between like cases. This stack's HSE06 barrier for holes from amorphous Si₃N₄ into GaN, at its (0001) face, is 0.10 eV (23%) over the median of 4 laboratories' measurements, which span 1.6 eV. This stack's HSE06 barrier for holes from GaN into amorphous Si₃N₄, at its (000-1) face, is 0.51 eV (11% of the latter layer's calculated gap) under the median of 2 laboratories' measurements. At the nitride's K centre (a dangling bond on Si with three N behind it), HSE06 had the neutral's spin on that Si, as measured, at 6 of 6 sites, and the measured negative U at 2 of 6 sites (with no value at 1). The mean of its two levels was 1.22 eV too low (27% of the gap). This is no independent check. A 4×4 k-mesh moved r²SCAN's formation energies of seven defects by up to 0.03 eV (about 1%) in a stack on Si that is 12 Å wide, and a Si vacancy's by 0.18 eV (about 5%) in one of 11 Å. The search for forms had one round unless the method says two, and it can miss a lower one, above all in a glass. After one round, a harder search put some charge over 0.1 eV lower in r²SCAN in 18 of 70 random defects, by 0.55 eV on average (19% of those formation energies) and up to 1.3. After two, a third round did so in 8 of 50 others, by 0.47 eV on average (23% of those formation energies) and up to 1.0. A state with fewer than two unpaired electrons had our DFT code's light search for lower electronic states, and its standard one lowered none of 180 such states. In 139 defects, VASP's r²SCAN levels on the same structures differed by 0.02 eV on average (0.8% of the first layer's HSE06 gap).", "notes": ["In HSE06's charge +1 the stack's own anions have bonded to each other (N243–N253), which takes two holes. A level that makes such a bond may be the stack's own, and the search reaches it beside only some defects.", "The defect may have further levels in its own layer's wider gap, since a charge whose orbital lies in the bands of GaN can't be kept on it here.", "A level within about 1 eV of an edge of amorphous Si₃N₄ may be that of a carrier which the glass traps by itself, beside the defect.", "In HSE06 the valence band of amorphous Si₃N₄ reaches into the gap of GaN, to 0.48 eV, so a level or a Fermi level under that lies in that band."], "conventions": "Edges, levels and orbitals count from each functional's own valence edge of GaN, where that layer comes nearest to the defect. A formation energy has the Fermi level there, and exchanges atoms with α-Ga and Si. A solid element has its r²SCAN structure, a dense k-mesh, and no spin unless it's Cr, Mn, Fe, Co or Ni. A hybrid's energy for a metal is a doubtful zero, as the program often warned there of an unstable state, and its search lowered Co and Ni by 0.1 to 0.3 eV an atom. Atoms keep their numbers in the clean stack. The near atoms' places count from the defect's centre, with z across the layers. Each is at its periodic image nearest that, so a bond may cross the cell's edge. An IAO charge is an atom's charge in our DFT code's intrinsic atomic orbitals. A distortion includes any shift of whole layers against each other, which so small a cell can exaggerate.", "the_site_in_the_clean_stack_in_HSE06": {"atoms": [{"atom": "Si198", "bonds_angstrom": ["N 1.724", "N 1.749", "N 1.749", "N 1.764"], "bond_angles_degrees": [101.4, 102.4, 102.9, 107.1, 122.0, 122.6], "iao_charge": 1.47}]}, "band_edges_eV": {"HSE06": {"GaN": {"valence": 0.0, "conduction": 3.21}, "amorphous Si₃N₄": {"valence": 0.48, "conduction": 4.92}}, "HISS": {"GaN": {"valence": 0.0, "conduction": 4.06}, "amorphous Si₃N₄": {"valence": 0.39, "conduction": 5.66}}, "TASK": {"GaN": {"valence": 0.0, "conduction": 3.11}, "amorphous Si₃N₄": {"valence": 0.55, "conduction": 5.06}}, "r²SCAN": {"GaN": {"valence": 0.0, "conduction": 2.36}, "amorphous Si₃N₄": {"valence": 0.55, "conduction": 4.1}}, "G₀W₀ from HSE06, in the bulk crystal, on HSE06's scale, with no like correction to the defect's levels": {"known_error": "G₀W₀'s edges aren't shown to be better than the hybrids'. It has no vertex terms or vibrations, its gap of Si is 1.41 eV, or 26% over the 1.12 measured at room temperature, and a start from r²SCAN made seven crystals' gaps 6 to 15% narrower.", "GaN": {"valence": -0.8, "conduction": 3.11}}}, "lowest held charges as the Fermi level rises through the gap of GaN": {"HSE06": ["+1", "0", "−1"], "HISS": ["+1", "0", "−1"], "TASK": ["0", "−1"], "r²SCAN": ["0", "−1"]}, "charge_transition_levels": [{"charges": "+1/0", "eV": {"HSE06": 0.39, "HISS": 0.63, "TASK": -0.58, "r²SCAN": -0.38}, "against GaN": {"in the gap": ["HSE06", "HISS"], "under the valence edge": ["TASK", "r²SCAN"]}, "in_HSE06": {"both_charges_can_be_the_lowest": true, "mass_weighted_distortion_angstrom_root_u": 6.6, "note": "The two charges differ in their bonds, so the distortion and any relaxation energy include that rebonding, which may have a barrier.", "from the edges of GaN, eV": {"over_valence": 0.39, "under_conduction": 2.82}, "from the edges of amorphous Si₃N₄, eV": {"over_valence": -0.09, "under_conduction": 4.54}, "eV in a cell of twice the area": 0.3}}, {"charges": "0/−1", "eV": {"HSE06": 0.81, "HISS": 1.3, "TASK": 0.14, "r²SCAN": 0.29}, "against GaN": {"in the gap": ["HSE06", "HISS", "TASK", "r²SCAN"]}, "in_HSE06": {"both_charges_can_be_the_lowest": true, "mass_weighted_distortion_angstrom_root_u": 5.3, "note": "The two charges differ in their bonds, so the distortion and any relaxation energy include that rebonding, which may have a barrier.", "from the edges of GaN, eV": {"over_valence": 0.81, "under_conduction": 2.4}, "from the edges of amorphous Si₃N₄, eV": {"over_valence": 0.33, "under_conduction": 4.11}, "at the fixed atoms of charge 0": {"vertical_level_eV": 1.93, "relaxation_energy_eV": 1.11}, "eV in a cell of twice the area": 0.76}}], "U = E(q+1) + E(q−1) − 2E(q), in eV, by q": {"0": {"HSE06": 0.43, "HISS": 0.66, "TASK": 0.71, "r²SCAN": 0.68}}, "charge_states": [{"charge": "+1", "formation_energy_eV": {"HSE06": 3.35, "HISS": 3.15, "r²SCAN": 3.91}, "in_HSE06": {"net_spin_moment_mu_B": 0, "atoms": [{"atom": "Ga293", "bonds_angstrom": {"N262": 1.802, "N253": 1.871, "N238": 1.918, "N243": 1.937}, "bond_angles_degrees": [49.8, 109.3, 113.4, 118.9, 125.4, 129.5], "iao_charge": 0.93}, {"atom": "Si215", "bonds_angstrom": {"N272": 1.694, "N289": 1.699, "N155": 1.826, "N238": 1.907}, "bond_angles_degrees": [99.4, 104.9, 110.3, 112.1, 113.6, 116.7], "iao_charge": 1.46, "iao_charge_in_the_clean_stack": 1.48}, {"atom": "N278", "bonds_angstrom": {"Si231": 1.647, "Si201": 1.663}, "bond_angles_degrees": [126.4], "iao_charge": -1.18, "iao_charge_in_the_clean_stack": -1.15}], "new_bonds_angstrom": {"Si215–N238": 1.91, "N238–Ga293": 1.92, "N243–N253": 1.61, "N243–Ga293": 1.94, "N253–Ga293": 1.87, "N262–Ga293": 1.8}, "broken_bonds_angstrom": {"Si215–N278": 2.84}, "largest_move_of_a_host_atom_angstrom": {"within 5 Å": 0.74, "beyond": 0.32}, "included_correction_for_periodic_images_eV": 0.11, "near_atoms_angstrom": {"Ga293": [-0.05, 0.23, 0.09], "N243": [0.36, -1.46, -0.77], "N253": [1.51, -0.34, -0.78], "N262": [0.2, 0.6, 1.83], "N238": [-1.51, 1.27, -0.59], "Si200": [-2.92, 0.26, 0.04], "Si202": [-1.3, 1.18, 2.37], "N284": [-2.61, 0.22, 1.73], "Si211": [3.01, -0.9, 0.09], "Ga147": [-1.35, 1.18, -2.59], "Ga149": [1.77, 0.35, -2.6], "Si225": [1.53, 0.14, 2.77], "Si208": [1.02, -3.0, -0.18], "N133": [-0.01, -0.05, -3.2], "H170": [0.84, -2.3, 2.07], "Ga146": [-0.37, -1.85, -2.62], "Si215": [-1.43, 3.05, 0.11], "N275": [2.75, -0.72, 1.81], "N289": [-1.76, 2.72, 1.74], "N155": [0.15, 3.87, -0.27], "N272": [-2.61, 4.02, -0.63], "Si231": [-0.06, 5.65, 0.56], "N278": [-1.55, 5.64, 1.26], "Si201": [-2.99, 5.28, 0.51]}}, "change of HSE06's formation energy in a cell of twice the area, eV": 0.09}, {"charge": "0", "formation_energy_eV": {"HSE06": 3.73, "HISS": 3.78, "r²SCAN": 3.53}, "in_HSE06": {"net_spin_moment_mu_B": 1, "atoms": [{"atom": "Ga293", "bonds_angstrom": {"N262": 1.871, "N238": 1.887, "N243": 1.9, "N253": 1.911}, "bond_angles_degrees": [94.9, 101.2, 104.8, 106.6, 124.1, 127.2], "iao_charge": 0.88}, {"atom": "N253", "bonds_angstrom": {"Si211": 1.742, "Ga149": 1.908, "Ga293": 1.911}, "bond_angles_degrees": [110.3, 117.3, 118.7], "iao_charge": -0.74, "iao_charge_in_the_clean_stack": -1.07}], "new_bonds_angstrom": {"N238–Ga293": 1.89, "N243–Ga293": 1.9, "N253–Ga293": 1.91, "N262–Ga293": 1.87}, "largest_move_of_a_host_atom_angstrom": {"within 5 Å": 0.23, "beyond": 0.07}, "hirshfeld_spins": {"N253": 0.58, "N243": 0.22}, "hyperfine_couplings_MHz": [{"atom": "Ga293", "isotope": "Ga-69", "isotropic": -146.1, "principal_values": [-151.4, -149.5, -137.3]}, {"atom": "N253", "isotope": "N-14", "isotropic": 23.0, "principal_values": [-9.8, -9.3, 88.1]}, {"atom": "Ga149", "isotope": "Ga-69", "isotropic": -72.2, "principal_values": [-75.4, -72.3, -69.0]}, {"atom": "N243", "isotope": "N-14", "isotropic": 6.4, "principal_values": [-6.8, -6.5, 32.7]}], "localised_orbitals": [{"eV": 1.63, "spin": "down", "filling": 0.0, "share_on_the_near_atoms": 0.85, "largest_shares": {"N253": 0.55, "N243": 0.2}}], "included_correction_for_periodic_images_eV": 0.0, "near_atoms_angstrom": {"Ga293": [0.0, 0.0, 0.0], "N262": [0.19, 0.52, 1.79], "N238": [-1.49, 0.98, -0.63], "N243": [-0.19, -1.77, -0.67], "N253": [1.78, 0.22, -0.65], "Si202": [-1.28, 1.16, 2.29], "Si200": [-2.87, 0.2, 0.0], "Ga147": [-1.35, 1.13, -2.5], "Si208": [0.88, -2.94, -0.15], "Si211": [3.03, -0.73, 0.11], "Ga149": [1.78, 0.4, -2.55], "N284": [-2.62, 0.2, 1.72], "Si225": [1.51, 0.14, 2.75], "N133": [0.01, -0.09, -3.17], "Ga146": [-0.44, -1.87, -2.54], "H170": [0.75, -2.33, 2.12], "N275": [2.78, -0.69, 1.84]}}, "change of HSE06's formation energy in a cell of twice the area, eV": 0.0}, {"charge": "−1", "formation_energy_eV": {"HSE06": 4.55, "HISS": 5.08, "r²SCAN": 3.82}, "in_HSE06": {"net_spin_moment_mu_B": 0, "atoms": [{"atom": "Ga293", "bonds_angstrom": {"N253": 1.869, "N262": 1.885, "N243": 1.909, "N238": 2.091}, "bond_angles_degrees": [96.5, 101.4, 107.3, 109.8, 118.1, 124.1], "iao_charge": 0.87}, {"atom": "Si215", "bonds_angstrom": {"N289": 1.706, "N272": 1.71, "N155": 1.831, "N238": 1.867}, "bond_angles_degrees": [100.2, 103.1, 111.4, 112.8, 113.9, 115.9], "iao_charge": 1.46, "iao_charge_in_the_clean_stack": 1.48}, {"atom": "N278", "bonds_angstrom": {"Si231": 1.657, "Si201": 1.658}, "bond_angles_degrees": [124.9], "iao_charge": -1.18, "iao_charge_in_the_clean_stack": -1.15}], "new_bonds_angstrom": {"Si215–N238": 1.87, "N238–Ga293": 2.09, "N243–Ga293": 1.91, "N253–Ga293": 1.87, "N262–Ga293": 1.89}, "broken_bonds_angstrom": {"Si215–N278": 2.91}, "largest_move_of_a_host_atom_angstrom": {"within 5 Å": 0.82, "beyond": 0.31}, "included_correction_for_periodic_images_eV": 0.11, "near_atoms_angstrom": {"Ga293": [0.12, -0.03, -0.02], "N262": [0.18, 0.48, 1.79], "N243": [-0.32, -1.79, -0.62], "N253": [1.84, 0.42, -0.59], "N238": [-1.46, 1.22, -0.57], "Si202": [-1.27, 1.12, 2.33], "Si200": [-2.88, 0.25, 0.03], "Si211": [2.97, -0.65, 0.07], "Si208": [0.79, -2.95, -0.14], "Ga149": [1.8, 0.43, -2.45], "Ga147": [-1.34, 1.16, -2.54], "N133": [0.01, -0.08, -3.12], "N284": [-2.61, 0.19, 1.72], "Si225": [1.52, 0.13, 2.74], "Ga146": [-0.46, -1.87, -2.49], "H170": [0.78, -2.33, 2.12], "Si215": [-1.39, 2.97, 0.09], "N275": [2.78, -0.69, 1.83], "N289": [-1.73, 2.68, 1.73], "N155": [0.18, 3.83, -0.27], "N272": [-2.57, 3.99, -0.62], "Si231": [-0.03, 5.62, 0.57], "N278": [-1.52, 5.62, 1.28], "Si201": [-2.94, 5.26, 0.51]}}, "change of HSE06's formation energy in a cell of twice the area, eV": -0.05}], "to_add_to_HSE06's_formation_energies_eV": {"with Ga from GaN that is in equilibrium with the element N": 1.12, "with Si from amorphous Si₃N₄ that is in equilibrium with the element N": -2.1}, "agreement_of_the_functionals": {"formation_energies_of_one_sign": "3 of 3"}, "run_times": ["r²SCAN relaxation in our DFT code, 11 runs (292 atoms): 60 to 571 s each on 16 vCPUs (AMD EPYC, Intel Xeon).", "search of the defect's forms with the learned potential PET-MAD, 2 runs (292 atoms): 433 to 713 s each on 16 vCPUs (AMD EPYC).", "r²SCAN single point with a search for lower states in our DFT code, 4 runs (292 atoms): 124 to 403 s each on 16 vCPUs (AMD EPYC, Intel Xeon 6975P-C).", "r²SCAN rough single points on the proposed forms in our DFT code, 4 runs (292 atoms): 31 to 202 s each on 16 vCPUs (AMD EPYC, Intel Xeon).", "relaxations with a learned potential, and not DFT, 6 runs (292 atoms): 7 to 13 s each on one shared H100.", "HSE06 relaxation in our DFT code, 3 runs (292 atoms): 378 to 520 s each on 16 vCPUs (AMD EPYC).", "HSE06 single point with a search for lower states in our DFT code, 5 runs (292 atoms): 599 to 905 s each on 32 vCPUs (AMD EPYC).", "HSE06 relaxation in our DFT code (292 atoms): 1,506 s on 32 vCPUs (AMD EPYC 9755).", "HISS single point with a search for lower states in our DFT code, 4 runs (292 atoms): 620 to 1,092 s each on 32 vCPUs (AMD EPYC).", "TASK single point with a search for lower states in our DFT code, 4 runs (292 atoms): 135 to 424 s each on 16 vCPUs (AMD EPYC, Intel Xeon).", "HSE06 relaxation in our DFT code, 4 runs (584 atoms): 44 to 110 s each on one H100."]}